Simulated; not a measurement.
{"step": "Ru(PhEt)(chd)* → Ru(cyclo[C(CH2CH2)CHCHCHCHCH])(chd)* + H*", "covered_by": "H*, 20 in the cell, or 11.8 a nm²", "abbreviations": {"PhEt": "ethylbenzene, C8H10", "chd": "1,3-cyclohexadiene, C6H8"}, "face": "Ru(10-15)", "about": "Part of a network of reactions for the thermal atomic layer deposition of Ru on itself. The slab was cut from the crystal at rev-vdW-DF2's lattice (a = 2.711, c = 4.276 Å), and is 7.2 Å thick, with its lowest 50% of atoms held. It has narrow (0001) terraces, between steps of both close-packed sorts. In rev-vdW-DF2's tests of this slab with Cl, CO and an adatom, a finer k-mesh than the energies' moved an energy of adsorption by up to 0.01 eV (0.6%), a wider cell (where the site was the same) by 0.01 eV (0.6%), and more held layers by 0.13 eV (7.0%), where the percentages are of those energies' mean size.", "method": "Plane-wave PAW DFT in our DFT code. rev-vdW-DF2 made the structures and vibrations, from starts that learned potentials proposed, and r²SCAN+rVV10, optB88-vdW and RPBE are single points on those structures. optB88-vdW is close kin to rev-vdW-DF2, so their agreement shows little. RPBE has no dispersion, so it binds large fragments too weakly, to the slab and to each other. A star marks what is adsorbed. Energies are electronic, with no zero-point energy unless they say so. PET-MAD ran with D3 dispersion. The slab is Ru100, with its lowest 50 atoms held, in a cell of 1.69 nm² by 25 Å, with a dipole correction. Its k-mesh is 2×2 shifted for structures and 2×2 shifted for energies, which are extrapolated from a Gaussian smearing of 0.2 eV. Each energy had a search for lower electronic states. rev-vdW-DF2's also tested for a magnet, and the other methods have spin only where it found one. In a bond or a structure the slab's atoms are marked (s) and the layer's (l), and z is from the slab's highest atom under the layer alone. Atoms count as bonded within 1.22 times the sum of their covalent radii plus 0.1 Å, and hollows of different stacking aren't told apart. Wavenumbers are with the slab held still, so by the reduced mass the stretch of a bond to one of its atoms is too low, by up to about half where that atom is much the lighter. The layer is held still too, so the stretch of a heavy atom's bond to one of its light atoms can be several times too low. The layer's copies are spectators, and whatever the equation names is added to them. Every structure has that same count, which stay whole on the slab but are arranged anew, and its energy is taken against the layer alone, as its own search arranged it, which needn't be the lowest way. What is added can squeeze the spectators into the rest of a small cell, which can cost more than on a wide face at this coverage. Only a metal atom that is added, bare or in a complex, may bond to spectators, and not if one of its ligands is their like. Any other bond to one counts as another species, and so as another step. Whether such a layer would form, or last at a process's temperature, isn't tested here. Each reactant and product is at its lowest found, in a cell of its own with the whole layer. But Ru(PhEt)(chd)* was sought by landing the free molecule, so a lower form may lie behind a barrier. A path may pass through such a form, and the values still count from the given one.", "the_layer_alone_in_rev-vdW-DF2": {"copies_by_their_bonds": {"H to 3 Ru": 10, "H to 2 Ru": 10}}, "search": "The learned potential PET-MAD began 18 scans and 40 guesses with the bonds half made, tried tops in 64 further arrangements of the spectators, and refined the lowest. A further search put DFT's top on the clean face among the spectators. DFT tried only the lowest few paths, and a lower one may exist. Moves between sites, of the spectators too, are taken to be faster than the step.", "known_errors": ["Against 15 barriers of small molecules on Ru, Rh, Ir and NiAl, derived from measurements (three are those of functionals that match molecular beams, one of them RPBE), the mean absolute error was 0.41 eV (46% of the mean size) in rev-vdW-DF2, 0.50 (55%) in r²SCAN+rVV10, 0.35 (39%) in optB88-vdW and 0.16 (18%) in RPBE. On average rev-vdW-DF2 put the 7 from the gas 0.56 eV (77%) too low, the 5 splittings on the surface 0.29 eV (31%) too low and the 3 recombinations 0.28 eV (22%) too high. In rev-vdW-DF2, 29 differences between them of over 0.2 eV (0.87 on average) were 58% off, and 86% had the right sign. So rev-vdW-DF2 missed our pass mark (0.2 eV and 25%, with differences under 50% off and 85% right in sign). RPBE met it. Trends between faces are barely tested. No measured case had a halogen, a precursor or a large ligand, or was on Mo or a silicide.", "In all 26 whole reactions that were checked against tabulated enthalpies (of metal halides, carbonyls and RuO₄), all four methods put the way from the gaseous precursor to the film too far uphill, by a mean 1.6 to 1.9 eV a molecule (47% to 57% of the mean size). Their spread doesn't show this error, and how it's shared among the steps is unknown.", "That check is of clean faces. Among spectators only two values were checked, water's binding among O on Ru and CO's barrier to burning among O on Rh (with 0.44 of a layer, against the measured 0.5), and the mean absolute error was 0.18 eV (20% of the mean size) in rev-vdW-DF2, 0.33 (37%) in r²SCAN+rVV10, 0.18 (21%) in optB88-vdW and 0.27 (30%) in RPBE. These are too few for a pass.", "A lower arrangement may exist. A fragment that is no step's reactant has seldom had such a start.", "Of 161 random states and tops on covered faces, a search twice as long from another seed found one lower by over 0.1 eV for 29 (18%), by 1.12 eV at most, and only a higher one for 25. It found one for 1 of the 2 that had none.", "In 14 random cases with no spin in the narrower cells, VASP's r²SCAN+rVV10 gave the saddles' heights over their two ends within 0.008 eV of this program's on average (1.0% of their mean size), and 0.04 eV at worst."], "outcome": "The top is a saddle that was converged on DFT's forces, with a negative curvature along its mode. DFT relaxations from its two sides gave the structures before and after it. Those could stop at 0.05 eV/Å, so either may be a shelf and no true minimum.", "top_above_the_reactants_eV": {"covered": {"rev-vdW-DF2": 0.85, "r²SCAN+rVV10": 0.87, "optB88-vdW": 0.96, "RPBE": 1.09, "range": "0.24 eV, 25% of their mean size (0.11 eV without RPBE)"}, "clean": {"rev-vdW-DF2": 0.51, "r²SCAN+rVV10": 0.5, "optB88-vdW": 0.6, "RPBE": 0.62}}, "top_above_the_free_molecule_eV": {"covered": {"rev-vdW-DF2": -2.97, "r²SCAN+rVV10": -3.61, "optB88-vdW": -2.55, "RPBE": 0.76, "range": "4.37 eV, 177% of their mean size (1.06 eV without RPBE)", "signs": "differ, but only by RPBE's"}, "clean": {"rev-vdW-DF2": -5.03, "r²SCAN+rVV10": -5.71, "optB88-vdW": -4.78, "RPBE": -1.8}}, "rise_of_the_top_from_the_clean_face_eV": {"rev-vdW-DF2": 2.06, "r²SCAN+rVV10": 2.1, "optB88-vdW": 2.23, "RPBE": 2.56, "range": "0.50 eV, 22% of their mean size (0.17 eV without RPBE)", "signs": "agree"}, "rates": {"about": "By transition-state theory, at kT/h over the highest in free energy of the top and the two sides, with no tunnelling, diffusion or count of equivalent paths. Where two fragments meet, a constant is per site, and is to be multiplied by both coverages. The adsorbate's atoms vibrate harmonically on a rigid slab, with imaginary modes and those under 50 cm⁻¹ raised to that, which understates the entropy of what is loosely bound. They leave out the layer's own vibrations and the entropy of its arrangements. The products apart have no energy here, so no rise to them is counted.", "°C": [200, 300, 400], "forward": {"rev-vdW-DF2_zero_point_change_to_the_top_eV": -0.14, "rev-vdW-DF2_prefactor_over_the_top_at_300_°C_per_s": "1.0e+12", "log10_rate_constant_per_s": {"rev-vdW-DF2": [4.5, 5.8, 6.8], "r²SCAN+rVV10": [4.3, 5.6, 6.6], "optB88-vdW": [3.3, 4.8, 5.9], "RPBE": [1.9, 3.7, 5.0], "range": [2.6, 2.1, 1.8], "range_without_RPBE": [1.2, 1.0, 0.9]}}, "from_the_gas": {"about": "Of an ideal gas that is trapped at every collision, and then either leaves or takes this step, on 15 sites a nm². It assumes a free way to where the path begins, which may be a ready hole in the layer, so the real chance may be orders of magnitude lower.", "collisions_per_site_and_s_at_10_Pa": [4800.0, 4300.0, 4000.0], "log10_chance_per_collision_if_the_way_in_is_free": {"rev-vdW-DF2": [0.0, 0.0, 0.0], "r²SCAN+rVV10": [0.0, 0.0, 0.0], "optB88-vdW": [0.0, 0.0, 0.0], "RPBE": [-13.8, -12.6, -11.8], "range": [13.8, 12.6, 11.8], "range_without_RPBE": [0.0, 0.0, 0.0]}}}, "in_rev-vdW-DF2": {"apart": {"Ru(PhEt)(chd)*": "Ru to 5 Ru; C to 1 Ru (×8); C to 2 Ru", "H*": "H to 2 Ru"}, "along_the_path": {"before": {"eV_against_the_top_on_the_structures_mesh": -0.86, "parting_C2–H4_Å": 1.1, "bonded": "Ru to 5 Ru; C to 1 Ru (×8); C to 2 Ru"}, "top": {"eV_against_the_top_on_the_structures_mesh": 0.0, "parting_C2–H4_Å": 1.54, "bonded": "Ru to 5 Ru; C to 1 Ru (×9); H to 1 Ru; C to 2 Ru"}, "after": {"eV_against_the_top_on_the_structures_mesh": -0.32, "parting_C2–H4_Å": 2.31, "bonded": "Ru to 5 Ru; C to 1 Ru (×9); H to 3 Ru; C to 2 Ru"}}, "at_the_top": {"bonds_to_the_slab_Å": {"Ru1–Ru(s)": [2.55, 2.55, 2.59, 2.64, 2.65], "C2–Ru(s)": [2.27], "H4–Ru(s)": [1.7], "C9–Ru(s)": [2.19], "C10–Ru(s)": [2.28], "C12–Ru(s)": [2.21], "C14–Ru(s)": [2.18], "C16–Ru(s)": [2.17], "C18–Ru(s)": [2.27], "C20–Ru(s)": [2.15], "C22–Ru(s)": [2.52], "C32–Ru(s)": [2.33, 2.44]}, "own_bonds_Å": {"C2–C6": 1.52, "C6–C9": 1.51, "C9–C10": 1.43, "C10–C12": 1.45, "C12–C14": 1.43, "Ru1–C16": 2.5, "C14–C16": 1.48, "Ru1–H17": 1.93, "C9–C18": 1.43, "C16–C18": 1.48, "C20–C22": 1.43, "Ru1–C24": 2.15, "C22–C24": 1.44, "C24–C26": 1.53, "C26–C29": 1.53, "C20–C32": 1.44, "C29–C32": 1.53}, "bader_charge_e": -0.63, "bader_charges_e": {"Ru1": 0.22, "C2": -0.17, "C6": 0.06, "C9": -0.07, "C10": -0.09, "C12": -0.09, "C14": -0.1, "C16": -0.16, "C18": -0.13, "C20": -0.12, "C22": -0.12, "C24": -0.15, "C26": 0.05, "C29": 0.05, "C32": -0.18}, "work_function_eV": {"the_layer_alone": 5.53, "with_it": 4.08}, "wavenumbers_cm-1": "886i 91 97 111 116 129 137 144 168 183 189 192 266 270 277 278 295 326 347 376 421 428 438 488 509 518 527 545 560 567 630 708 713 761 781 782 784 823 830 852 857 867 868 883 895 898 926 931 946 966 993 1010 1034 1038 1053 1068 1086 1105 1108 1141 1161 1165 1186 1188 1239 1258 1264 1276 1292 1309 1323 1349 1367 1374 1397 1404 1414 1419 1434 1439 1443 1718 2511 2846 2881 2889 2891 2924 2946 2961 2964 2970 2995 2999 3009 3056 3063 3067 3076", "to_the_nearest_spectators_Å": ["H4–H(l) 2.13", "H30–H(l) 2.25", "H33–H(l) 2.29"], "structure_Å": "Ru1 0.00 0.00 0.59; C2 -3.06 -6.02 1.97; H3 -4.16 -6.05 2.06; H4 -3.44 -5.30 0.66; H5 -2.68 -7.01 2.24; C6 -2.45 -4.89 2.80; H7 -2.82 -4.93 3.85; H8 -1.36 -5.00 2.85; C9 -2.79 -3.52 2.24; C10 -4.12 -3.02 2.17; H11 -4.94 -3.69 2.47; C12 -4.37 -1.59 2.18; H13 -5.25 -1.24 2.72; C14 -3.31 -0.68 1.88; H15 -3.36 0.34 2.26; C16 -1.98 -1.21 1.49; H17 -1.16 -0.62 2.01; C18 -1.78 -2.66 1.71; H19 -0.74 -3.01 1.75; C20 1.79 2.59 1.94; H21 2.71 3.17 2.00; C22 1.83 1.17 2.11; H23 2.81 0.69 2.18; C24 0.67 0.46 2.58; H25 0.89 -0.51 3.05; C26 -0.33 1.35 3.32; H27 0.15 1.69 4.26; H28 -1.23 0.78 3.62; C29 -0.72 2.56 2.48; H30 -1.43 2.25 1.69; H31 -1.27 3.30 3.10; C32 0.50 3.24 1.87; H33 0.56 4.33 2.04; Ru(s) -0.71 1.19 -1.56; Ru(s) 0.63 -1.25 -1.55; Ru(s) -1.99 -1.08 -0.67; Ru(s) 1.25 2.23 -0.10; Ru(s) 2.54 -0.14 -0.14; Ru(s) -1.93 -5.75 0.03; Ru(s) -3.23 -3.36 0.10; Ru(s) -4.54 -0.90 0.09; Ru(s) 0.02 4.63 -0.08; H(l) -4.91 -4.08 -0.28; H(l) -1.56 3.85 0.11; H(l) -0.95 5.71 1.03"}}, "doubts": ["The barrier to getting through the layer from the gas has no estimate here, and may be what limits this step.", "Some of these results are doubtful; see the notes after them."], "notes_on_the_results": {"doubts": ["Ru(PhEt)(chd)* has a ring that lies on the surface, and holds its Ru by only one carbon, so it's well on the way to splitting.", "Ru(PhEt)(chd)* on the clean face is 0.23 eV higher in rev-vdW-DF2 in the lowest pose found with no bond past the usual limit.", "Ru(PhEt)(chd)* on the clean face has a ring that lies on the slab, and holds its Ru by only one carbon, so it's well on the way to splitting.", "In rev-vdW-DF2 1 of 3 starts of Ru(PhEt)(chd)* on the clean face didn't stay as they were. The lowest of those became Ru(PhEt)* + chd*, 0.43 eV above the given state, which may be short-lived."]}, "run_times": ["a search for a fragment's layers with the learned potential PET-MAD (140 atoms): 1,670 s on 16 vCPUs (AMD EPYC).", "anneals by molecular dynamics, and relaxations with a learned potential, and not DFT (120 atoms): 63 s on one shared H100.", "relaxations with a learned potential, and not DFT (120 atoms): 1 s on one shared H100.", "rev-vdW-DF2 relaxation of a slab in our DFT code, 4 runs (120 atoms): 158 to 213 s each on 16 vCPUs (AMD EPYC).", "rev-vdW-DF2 single point on a slab in our DFT code, with a search for lower electronic states, 4 runs (120 to 153 atoms): 68 to 840 s each on 16 vCPUs (AMD EPYC).", "a search for a fragment's poses with the learned potential PET-MAD (133 atoms): 1,886 s on 16 vCPUs (AMD EPYC).", "a search for a step's saddles with the learned potential PET-MAD, 3 runs (133 to 153 atoms): 841 to 1,357 s each on 16 vCPUs (AMD EPYC, Intel Xeon).", "a search for a fragment's poses among spectators with the learned potential PET-MAD (153 atoms): 1,744 s on 16 vCPUs (AMD EPYC).", "rev-vdW-DF2 search for a saddle and its ends in our DFT code, with the learned potential PET-MAD choosing the steps, 2 runs (153 atoms): 1,626 to 2,565 s each on 16 vCPUs (AMD EPYC, Intel Xeon).", "r²SCAN+rVV10 single point on a slab in our DFT code, with a search for lower electronic states, 2 runs (120 to 153 atoms): 340 to 395 s each on 16 vCPUs (AMD EPYC).", "optB88-vdW single point on a slab in our DFT code, with a search for lower electronic states, 2 runs (120 to 153 atoms): 85 to 191 s each on 16 vCPUs (AMD EPYC, Intel Xeon).", "RPBE single point on a slab in our DFT code, with a search for lower electronic states, 2 runs (120 to 153 atoms): 63 to 81 s each on 16 vCPUs (AMD EPYC).", "rev-vdW-DF2 force constants of an adsorbate by finite differences in our DFT code, 6 runs (153 atoms): 1,283 to 2,413 s each on 16 vCPUs (AMD EPYC, Intel Xeon)."]}